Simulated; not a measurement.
{"formula": "Co3Ni2Ir6", "space_group": "P-1", "property": "Mössbauer parameters", "of": {"nucleus": "193Ir"}, "method": {"name": "r²SCAN", "program": "dft", "known_error": "These runs use the DFT code's usual PAW data, as the ground state did."}, "notes": ["The hyperfine field rests on the calculated magnetic order, leaves out its orbital and dipolar parts, which can be as large, and isn't given as a value. It has hardly been tested at this nucleus, and may be several times off.", "Spin–orbit coupling is left out, which can move the gradients at and beside Ir. In our tests it moved some heavy elements' by next to nothing, and Bi's in Bi₂Se₃ by over half.", "The gradients are those of the magnetic state, whose order, uneven filling of the orbitals or slight distortion can give a site a gradient or an asymmetry that the structure's symmetry forbids.", "Where the asymmetry is near 1, the signs and Vzz's axis say little.", "The remaining notes are on the crystal's structure and ground state.", "r²SCAN puts the magnetic metals Cr, Fe and Co too low in energy beside many of their compounds, so one that has been made can seem unstable, most of all where that element is among its competing phases.", "r²SCAN can give a metal moments that are too large, or that the real one lacks, and can choose the wrong order."], "structure": {"cell": {"a": 4.547, "b": 5.88, "c": 5.915, "alpha": 107.7, "beta": 105.07, "gamma": 97.92}, "sites": [["Co", "1a", 0, 0, 0], ["Co", "2i", 0.3618, 0.2621, 0.453], ["Ni", "2i", 0.4557, 0.0876, 0.818], ["Ir", "2i", 0.0942, 0.8226, 0.3643], ["Ir", "2i", 0.1864, 0.6433, 0.7286], ["Ir", "2i", 0.2769, 0.4528, 0.0923]], "relaxed_in": "r²SCAN", "starting_structure": "a calculated one from the Alexandria database"}, "values": {"sites": {"Ir1": {"isomer_shift_mm_per_s": 0.59, "quadrupole_splitting_mm_per_s": 1.0, "Vzz_1e21_V_per_m2": 6.26, "asymmetry": 0.44, "Vzz_axis": "at 38° to its shortest bond (to Co)", "contact_hyperfine_field_T": null}, "Ir2": {"isomer_shift_mm_per_s": 0.59, "quadrupole_splitting_mm_per_s": 0.74, "Vzz_1e21_V_per_m2": 4.22, "asymmetry": 0.93, "Vzz_axis": "at 79° to its shortest bond (to Ni)", "contact_hyperfine_field_T": null}, "Ir3": {"isomer_shift_mm_per_s": 0.59, "quadrupole_splitting_mm_per_s": 0.77, "Vzz_1e21_V_per_m2": 4.87, "asymmetry": 0.39, "Vzz_axis": "at 40° to its shortest bond (to Co)", "contact_hyperfine_field_T": null}}, "mean_isomer_shift_mm_per_s": 0.59}, "ground_state": {"method": "r²SCAN", "program": "dft", "energy_above_hull_meV_per_atom": 50, "magnetic_order": "antiferromagnetic"}, "notes_on_the_results": {"notes": ["The parameters are for atoms at rest. Velocities are for the γ ray of 73 keV. The splitting has the sign of eQVzz, for the ground level's tabulated quadrupole moment Q of +751 mb (Stone, IAEA, INDC(NDS)-0833, 2021). A site's number counts its element's sites in the structure's order.", "At Ir1 the calculation gives a contact hyperfine field of size 35.6 T.", "At Ir2 the calculation gives a contact hyperfine field of size 20.1 T.", "At Ir3 the calculation gives a contact hyperfine field of size 19.4 T.", "By Löwdin's projections in the DFT code, Ir1's d orbitals hold 7.96 electrons, and dxy + dx²−y² − (dxz + dyz)/2 − dz² is −0.02, with z along the axis of Vzz; Ir2's d orbitals hold 7.95 electrons, and dxy + dx²−y² − (dxz + dyz)/2 − dz² is +0.04, with z along the axis of Vzz; Ir3's d orbitals hold 7.94 electrons, and dxy + dx²−y² − (dxz + dyz)/2 − dz² is −0.08, with z along the axis of Vzz. These counts move charge from anions to cations, so they compare only between sites with like neighbours, and to about 0.03 electron. A positive imbalance makes Vzz more positive, but uneven p orbitals, which aren't counted, often outweigh it.", "The isomer shift is against Ir metal, from the density at the nucleus by a straight line that is fitted to the measured shifts of 7 sites. So few sites make the known error itself unsure, and five of them are complex ions, which we calculated in salts of our own choice."]}, "run_times": {"this_property": ["r²SCAN single point with electric field gradients (22 atoms, 700 k-points, spin-polarised): 3.3 min on 60 vCPUs (Intel Xeon).", "r²SCAN single point with electric field gradients on a coarser k-mesh as a check (22 atoms, 308 k-points, spin-polarised): 7.8 min on 16 vCPUs (Intel Xeon).", "r²SCAN single point (22 atoms, 384 k-points, spin-polarised): 15 min on 16 vCPUs (Intel Xeon).", "Together these used 9.4 vCPU-hours."]}}